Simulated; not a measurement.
{"formula": "V3Rh2Ir", "space_group": "Cmmm", "property": "Bader charges", "method": {"name": "r²SCAN, with Bader's analysis of the density", "program": "our DFT code", "known_error": "In our tests on over 100 crystals, our DFT code's and VASP's mean charges of an element differed by 0.01 e in the median, and by about 0.3 e at most, in perchlorates, where our DFT code's match a calculation with all the electrons."}, "notes": ["Sites are numbered by element in the order of the structure's list, and are given only where an element's atoms differ by 0.05 e or more.", "A Bader charge is not an oxidation state: in a salt it's usually smaller, and in an alloy it also counts how the atoms share the space.", "Our own script averages the atoms' charges, and gives any maximum of the density on a bond between two like atoms of a non-metal or metalloid to those atoms.", "Electrons between the atoms, as in an electride, count as an atom's unless the density has a maximum there.", "The values leave out spin–orbit coupling.", "The remaining notes are on the crystal's structure and ground state.", "r²SCAN can give a metal moments that are too large, or that the real one lacks, and can choose the wrong order."], "caution": "The crystal's structure or ground state is in some doubt; see the notes after the results.", "structure": {"cell": {"a": 3.87, "b": 11.682, "c": 7.229}, "sites": [["V", "4k", 0, 0, 0.2505], ["V", "8n", 0, 0.332, 0.2503], ["Rh", "2b", 0.5, 0, 0], ["Rh", "2c", 0.5, 0, 0.5], ["Rh", "4i", 0, 0.1668, 0], ["Ir", "4j", 0, 0.166, 0.5]], "relaxed_in": "r²SCAN", "starting_structure": "a calculated one from the Alexandria database"}, "values": {"mean_charges_e": {"V": 1.11, "Rh": -1.0, "Ir": -1.31}, "charges_of_unlike_sites_e": {"Rh1": -1.07, "Rh2": -0.88, "Rh3": -1.03}, "mean_basin_volumes_Å3": {"V": 9.6, "Rh": 17.0, "Ir": 18.7}}, "ground_state": {"method": "r²SCAN", "program": "our DFT code", "energy_above_hull_meV_per_atom": 40, "magnetic_order": "antiferromagnetic"}, "notes_on_the_results": {"notes": ["The remaining notes are on the crystal's structure and ground state.", "In its magnetic order, a distortion strains the crystal by up to 0.3%, which is averaged out in the structure that is given."]}, "run_times": {"this_property": ["Our DFT code, r²SCAN single point with Bader charges (24 atoms, 320 k-points, spin-polarised): 4.7 min on 16 vCPUs (Intel Xeon)."]}}